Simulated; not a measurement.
{"formula": "Ca2MnIr4P3", "space_group": "P-4m2", "property": "Bader charges", "method": {"name": "r²SCAN, with Bader's analysis of the density", "program": "our DFT code", "known_error": "In our tests on over 100 crystals, our DFT code's and VASP's mean charges of an element differed by 0.01 e in the median, and by about 0.3 e at most, in perchlorates, where our DFT code's match a calculation with all the electrons."}, "notes": ["Sites are numbered by element in the order of the structure's list, and are given only where an element's atoms differ by 0.05 e or more.", "A Bader charge is not an oxidation state: in a salt it's usually smaller, and in an alloy it also counts how the atoms share the space.", "Our own script averages the atoms' charges, and gives any maximum of the density on a bond between two like atoms of a non-metal or metalloid to those atoms.", "Electrons between the atoms, as in an electride, count as an atom's unless the density has a maximum there.", "The values leave out spin–orbit coupling.", "The remaining notes are on the crystal's structure and ground state.", "r²SCAN can give a metal moments that are too large, or that the real one lacks, and can choose the wrong order."], "values": {"mean_charges_e": {"Ca": 1.41, "Mn": 0.77, "Ir": -0.74, "P": -0.21}, "charges_of_unlike_sites_e": {"Ir1": -0.44, "Ir2": -0.46, "Ir3": -1.03, "P1": -0.34, "P2": -0.15}, "mean_basin_volumes_Å3": {"Ca": 12.1, "Mn": 11.1, "Ir": 20.4, "P": 15.1}}, "structure": {"cell": {"a": 4.061, "c": 9.846}, "sites": [["Ca", "2g", 0, 0.5, 0.2485], ["Mn", "1a", 0, 0, 0], ["Ir", "1c", 0.5, 0.5, 0.5], ["Ir", "1d", 0, 0, 0.5], ["Ir", "2g", 0, 0.5, 0.8651], ["P", "1b", 0.5, 0.5, 0], ["P", "2g", 0, 0.5, 0.6348]], "relaxed_in": "r²SCAN", "starting_structure": "a calculated one from the Alexandria database"}, "ground_state": {"method": "r²SCAN", "program": "our DFT code", "energy_above_hull_meV_per_atom": 64, "magnetic_order": "antiferromagnetic"}, "run_times": {"this_property": ["Our DFT code, r²SCAN single point with Bader charges (20 atoms, 288 k-points, spin-polarised): 45 s on 16 vCPUs (AMD EPYC)."]}}